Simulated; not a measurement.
{"material": "amorphous Hf₀.₆Ta₀.₄O₁.₃₄N₀.₅₇ on Si", "family": "amorphous insulators on silicon, germanium and other cubic channels", "design": {"channel": "Si", "host": "Hf", "guest": "Ta", "share": 0.4, "nitrogen": 0.3}, "what": "one cell of amorphous Hf₀.₆Ta₀.₄O₁.₃₄N₀.₅₇", "formula": "Hf21Ta14N20O47", "method": "Quenched from the melt with the learned potential PET-MAD, which also gave the vibrations, and relaxed with its cell in r²SCAN (our DFT code). The gap with vibrations is from one snapshot, so its difference from the gap at rest is noisy. A gap is at Γ. It passes over one filled level for every 20 anions, and up to as many empty ones that are spread over fewer than ten atoms. The optical permittivity is from r²SCAN in VASP.", "check_against_measurements": {"summary": "This method failed its check, against internal photoemission from one group on 12 channels and photoemission from seven groups on silicon. Between channels, a change in the insulator's conduction edge over the channel's valence edge was 0.68 eV off (root mean square), where 0.5 was allowed and predicting no change gives 0.70. A change of insulator was 0.69 eV off for electrons, against 0.64, and 0.87 for holes, against 0.92. Without silica, both were about twice as far off as predicting no change. Against internal photoemission, the conduction edges of insulators other than silica lay 0.5 eV too low on silicon, on average, and 0.5 eV too high on germanium. Barriers for holes were 0.7 eV too high on average, and Al₂O₃'s and HfO₂'s on silicon 0.9 to 2.3 eV too high. Nine of the alloy channels weren't compared, SiGe among them. The channel's gap, which the barrier for electrons subtracts, is unchecked, as are the density, the permittivity and the bonds.", "properties": {}}, "caveats": ["By our own rule, a cell is partly crystallised if its cations' strongest Bragg peak is over half a perfect crystal's. Glassy ones have 0.15 to 0.4 of it, and some lie between.", "The hybrid's gaps of these glasses can miss those of real films by about 2 eV either way. Silica's is 9.9 eV against a measured 8.9 (Afanas'ev and Stesmans, 2000)."], "quench_ps": 13.8, "partly_crystallised": false, "density_g_cm3": 8.699, "optical_permittivity_zz": 5.319, "gap_ev": {"r2scan": 3.05, "hse06": 3.874, "dielectric_dependent_pbe0": 4.138, "dielectric_dependent_pbe0_with_vibrations": 3.691}, "cations": {"Hf": {"anions_around": 5.952, "median_bond_angstrom": 2.109}, "Ta": {"anions_around": 5.429, "median_bond_angstrom": 1.982}}, "largest_force_left_ev_angstrom": 0.06, "structure_from_learned_potential": {"lattice_angstrom": [[11.172, 0.0, 0.0], [0.0, 11.172, 0.0], [0.0, 0.0, 11.172]], "sites_fractional": [["O", 0.1573, 0.0853, 0.0112], ["Hf", 0.5956, 0.2445, 0.6107], ["Hf", 0.525, 0.6724, 0.9523], ["Hf", 0.0037, 0.4029, 0.0709], ["O", 0.9557, 0.5673, 0.7244], ["O", 0.3292, 0.6732, 0.9111], ["O", 0.1499, 0.032, 0.2712], ["Hf", 0.8251, 0.4696, 0.5767], ["Hf", 0.4605, 0.3426, 0.9308], ["Ta", 0.6234, 0.9852, 0.8868], ["O", 0.1927, 0.5123, 0.6654], ["N", 0.6926, 0.5705, 0.4868], ["Hf", 0.9991, 0.1363, 0.2246], ["Ta", 0.3213, 0.0964, 0.9638], ["O", 0.5731, 0.8143, 0.5749], ["O", 0.1645, 0.7467, 0.1782], ["O", 0.61, 0.2468, 0.2669], ["O", 0.5638, 0.3019, 0.7795], ["Hf", 0.9689, 0.394, 0.3465], ["O", 0.9512, 0.1974, 0.0546], ["Ta", 0.4662, 0.8894, 0.1892], ["Hf", 0.718, 0.6982, 0.3392], ["O", 0.5114, 0.6177, 0.78], ["O", 0.8356, 0.0916, 0.2739], ["N", 0.0899, 0.1991, 0.7169], ["O", 0.0828, 0.324, 0.9149], ["O", 0.0438, 0.5336, 0.2262], ["Ta", 0.7305, 0.472, 0.0828], ["O", 0.9888, 0.9552, 0.1274], ["Hf", 0.6233, 0.648, 0.6429], ["N", 0.9749, 0.5203, 0.4853], ["O", 0.816, 0.801, 0.462], ["Ta", 0.8562, 0.861, 0.6105], ["N", 0.0056, 0.2208, 0.4195], ["O", 0.4456, 0.1165, 0.6424], ["N", 0.2675, 0.9913, 0.8054], ["N", 0.6423, 0.5493, 0.2336], ["Hf", 0.6669, 0.0801, 0.2997], ["O", 0.3909, 0.9291, 0.5119], ["O", 0.2172, 0.7397, 0.7052], ["N", 0.1821, 0.0538, 0.5445], ["O", 0.1444, 0.8144, 0.9663], ["Ta", 0.8427, 0.6067, 0.8463], ["O", 0.85, 0.2053, 0.8402], ["O", 0.2796, 0.2978, 0.6121], ["N", 0.003, 0.8037, 0.6538], ["Hf", 0.0736, 0.6354, 0.5934], ["O", 0.0012, 0.9964, 0.8457], ["O", 0.5471, 0.843, 0.8867], ["Hf", 0.8625, 0.8496, 0.0638], ["O", 0.4777, 0.5071, 0.0279], ["N", 0.5549, 0.7831, 0.341], ["Ta", 0.4319, 0.2349, 0.2341], ["N", 0.3807, 0.2381, 0.0727], ["O", 0.4442, 0.4041, 0.2838], ["N", 0.8597, 0.465, 0.945], ["O", 0.2734, 0.5518, 0.1506], ["N", 0.3111, 0.2197, 0.3587], ["N", 0.3154, 0.2252, 0.8367], ["Hf", 0.286, 0.0391, 0.3902], ["N", 0.7272, 0.5199, 0.7406], ["N", 0.8501, 0.4062, 0.1849], ["O", 0.0958, 0.5507, 0.9797], ["O", 0.3568, 0.6366, 0.3435], ["O", 0.9094, 0.7439, 0.9308], ["Hf", 0.4573, 0.5737, 0.1995], ["Ta", 0.0288, 0.1335, 0.5612], ["Hf", 0.1702, 0.9233, 0.1235], ["Ta", 0.4236, 0.7665, 0.4424], ["N", 0.6461, 0.3495, 0.9971], ["O", 0.758, 0.7577, 0.7155], ["Hf", 0.3378, 0.3639, 0.4605], ["Ta", 0.208, 0.6556, 0.0285], ["N", 0.5227, 0.363, 0.5057], ["Hf", 0.6381, 0.416, 0.3682], ["O", 0.6531, 0.011, 0.7221], ["Hf", 0.1952, 0.3581, 0.7729], ["O", 0.6983, 0.632, 0.9793], ["N", 0.3497, 0.9621, 0.0795], ["Hf", 0.3344, 0.6099, 0.7326], ["O", 0.0723, 0.3044, 0.2089], ["O", 0.3325, 0.8691, 0.3108], ["Hf", 0.7389, 0.3485, 0.8346], ["N", 0.4645, 0.7374, 0.113], ["O", 0.8108, 0.7542, 0.1998], ["O", 0.8949, 0.0277, 0.5878], ["O", 0.7613, 0.305, 0.6453], ["O", 0.1468, 0.7062, 0.4384], ["O", 0.5106, 0.0955, 0.9304], ["Ta", 0.1751, 0.6041, 0.3082], ["O", 0.4259, 0.6431, 0.5709], ["O", 0.6232, 0.9578, 0.172], ["O", 0.3412, 0.4525, 0.8345], ["Ta", 0.9999, 0.1597, 0.892], ["Ta", 0.2714, 0.1199, 0.6939], ["Hf", 0.1255, 0.8715, 0.7958], ["N", 0.6309, 0.0781, 0.4846], ["O", 0.2026, 0.4613, 0.3931], ["O", 0.4596, 0.0649, 0.2865], ["O", 0.7621, 0.9679, 0.9751], ["O", 0.798, 0.3631, 0.422], ["Ta", 0.5441, 0.9825, 0.586]]}, "structure_after_r2scan": {"lattice_angstrom": [[11.271, -0.23, -0.072], [-0.23, 11.232, 0.047], [-0.072, 0.047, 11.033]], "sites_fractional": [["O", 0.156, 0.0851, 0.0228], ["Hf", 0.5959, 0.2435, 0.6098], ["Hf", 0.5303, 0.6759, 0.9528], ["Hf", 0.9999, 0.4043, 0.0703], ["O", 0.9494, 0.5673, 0.7172], ["O", 0.3328, 0.6705, 0.9141], ["O", 0.1498, 0.0262, 0.2793], ["Hf", 0.8257, 0.4741, 0.5761], ["Hf", 0.4608, 0.3386, 0.9279], ["Ta", 0.6167, 0.9986, 0.9183], ["O", 0.1891, 0.5124, 0.669], ["N", 0.6961, 0.5737, 0.4804], ["Hf", 0.9993, 0.129, 0.2275], ["Ta", 0.314, 0.0977, 0.9687], ["O", 0.5788, 0.8183, 0.5783], ["O", 0.168, 0.7394, 0.1804], ["O", 0.6155, 0.2421, 0.27], ["O", 0.563, 0.3002, 0.7787], ["Hf", 0.9652, 0.3891, 0.3477], ["O", 0.946, 0.1864, 0.0559], ["Ta", 0.4621, 0.8889, 0.1809], ["Hf", 0.7134, 0.7071, 0.3288], ["O", 0.512, 0.6294, 0.7793], ["O", 0.831, 0.0837, 0.2708], ["N", 0.0872, 0.2006, 0.7167], ["O", 0.0798, 0.3216, 0.9179], ["O", 0.0486, 0.5271, 0.2259], ["Ta", 0.729, 0.4754, 0.081], ["O", 0.9913, 0.9485, 0.1305], ["Hf", 0.6218, 0.6468, 0.6375], ["N", 0.9801, 0.5166, 0.4833], ["O", 0.8246, 0.8005, 0.4492], ["Ta", 0.8612, 0.8557, 0.6028], ["N", 0.0041, 0.2149, 0.4192], ["O", 0.441, 0.1179, 0.6382], ["N", 0.2666, 0.9931, 0.8098], ["N", 0.6399, 0.5523, 0.2292], ["Hf", 0.6632, 0.0757, 0.2992], ["O", 0.3917, 0.9231, 0.5188], ["O", 0.2143, 0.7371, 0.7153], ["N", 0.1809, 0.0506, 0.5506], ["O", 0.1452, 0.8119, 0.9675], ["Ta", 0.84, 0.6074, 0.8413], ["O", 0.8494, 0.2079, 0.839], ["O", 0.2801, 0.299, 0.6147], ["N", 0.0081, 0.804, 0.6445], ["Hf", 0.0774, 0.6355, 0.5936], ["O", 0.0026, 0.9946, 0.8494], ["O", 0.5466, 0.8516, 0.9058], ["Hf", 0.8655, 0.8561, 0.0472], ["O", 0.4798, 0.5064, 0.0222], ["N", 0.5629, 0.8059, 0.3411], ["Ta", 0.4372, 0.2286, 0.2387], ["N", 0.3791, 0.2379, 0.0783], ["O", 0.4501, 0.3988, 0.2856], ["N", 0.857, 0.4663, 0.9429], ["O", 0.2708, 0.5479, 0.1467], ["N", 0.3176, 0.2114, 0.3645], ["N", 0.3092, 0.2268, 0.8406], ["Hf", 0.2873, 0.0334, 0.3976], ["N", 0.7208, 0.5202, 0.7382], ["N", 0.8467, 0.4103, 0.1835], ["O", 0.093, 0.5503, 0.9746], ["O", 0.3646, 0.6378, 0.3377], ["O", 0.9133, 0.7493, 0.9169], ["Hf", 0.4529, 0.5629, 0.1925], ["Ta", 0.03, 0.1288, 0.5634], ["Hf", 0.1687, 0.9166, 0.1334], ["Ta", 0.4293, 0.7711, 0.4385], ["N", 0.6441, 0.349, 0.9984], ["O", 0.7622, 0.7539, 0.7088], ["Hf", 0.3432, 0.3596, 0.4621], ["Ta", 0.2074, 0.6562, 0.0256], ["N", 0.5275, 0.3641, 0.506], ["Hf", 0.6413, 0.4196, 0.3662], ["O", 0.6351, 0.0211, 0.746], ["Hf", 0.1933, 0.3574, 0.7741], ["O", 0.702, 0.6351, 0.9736], ["N", 0.3425, 0.9556, 0.0769], ["Hf", 0.3343, 0.6118, 0.7336], ["O", 0.0629, 0.3017, 0.2084], ["O", 0.3332, 0.8676, 0.3103], ["Hf", 0.7382, 0.3472, 0.8351], ["N", 0.4683, 0.7328, 0.1176], ["O", 0.7966, 0.7685, 0.1841], ["O", 0.8937, 0.0235, 0.5905], ["O", 0.7602, 0.3095, 0.6466], ["O", 0.1614, 0.7003, 0.4409], ["O", 0.5022, 0.1107, 0.9348], ["Ta", 0.1825, 0.5979, 0.3095], ["O", 0.4268, 0.6454, 0.568], ["O", 0.6062, 0.9799, 0.137], ["O", 0.3467, 0.4513, 0.8277], ["Ta", 0.9944, 0.1585, 0.8934], ["Ta", 0.2751, 0.1213, 0.695], ["Hf", 0.1232, 0.872, 0.7953], ["N", 0.6305, 0.0775, 0.4911], ["O", 0.2132, 0.4564, 0.3926], ["O", 0.4624, 0.0593, 0.2893], ["O", 0.7744, 0.9819, 0.9695], ["O", 0.7977, 0.3645, 0.4235], ["Ta", 0.5458, 0.9821, 0.5993]]}, "run_times": ["r²SCAN and HSE06 on the channel's crystal in our DFT code (8 atoms): 26 s on 16 vCPUs (Intel Xeon).", "melt, quench and vibrations of the glass with PET-MAD, 6 runs (102 atoms): 3,361 to 5,894 s each on 4 vCPUs (AMD EPYC).", "r²SCAN relaxation of the glass in our DFT code, 6 runs (102 atoms): 476 to 1,378 s each on 16 vCPUs (Intel Xeon).", "levels of the glass in our DFT code, once with HSE06 and twice with dielectric-dependent PBE0, 6 runs (102 atoms): 443 to 1,097 s each on 16 vCPUs (AMD EPYC, Intel Xeon).", "melt and quench of the insulator on the channel with PET-MAD, 10 runs (218 atoms): 842 to 1,650 s each on 16 vCPUs (AMD EPYC, Intel Xeon).", "r²SCAN relaxation of the stack in our DFT code, 10 runs (218 atoms): 162 to 438 s each on 16 vCPUs (AMD EPYC, Intel Xeon)."]}